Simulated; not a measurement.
{"formula": "La3Zn3Ge", "space_group": "Imm2", "property": "Bader charges", "method": {"name": "r²SCAN, with Bader's analysis of the density", "program": "our DFT code", "known_error": "In our tests on over 100 crystals, our DFT code's and VASP's mean charges of an element differed by 0.01 e in the median, and by about 0.3 e at most, in perchlorates, where our DFT code's match a calculation with all the electrons."}, "notes": ["Sites are numbered by element in the order of the structure's list, and are given only where an element's atoms differ by 0.05 e or more.", "A Bader charge is not an oxidation state: in a salt it's usually smaller, and in an alloy it also counts how the atoms share the space.", "Our own script averages the atoms' charges, and gives any maximum of the density on a bond between two like atoms of a non-metal or metalloid to those atoms.", "The remaining notes are on the crystal's structure and ground state.", "r²SCAN can give a metal moments that are too large, or that the real one lacks, and can choose the wrong order."], "caution": "Some of these results are doubtful; see the notes after them.", "values": {"mean_charges_e": null}, "structure": {"cell": {"a": 4.298, "b": 4.26, "c": 19.903}, "sites": [["La", "2a", 0, 0, 0], ["La", "2a", 0, 0, 0.3734], ["La", "2b", 0, 0.5, 0.1776], ["Zn", "2a", 0, 0, 0.5481], ["Zn", "2a", 0, 0, 0.8181], ["Zn", "2b", 0, 0.5, 0.7488], ["Ge", "2b", 0, 0.5, 0.6215]], "relaxed_in": "r²SCAN", "starting_structure": "a calculated one from the Alexandria database"}, "ground_state": {"method": "r²SCAN", "program": "our DFT code", "energy_above_hull_meV_per_atom": 91, "magnetic_order": "antiferromagnetic", "kind_of_order_is_decided_in_this_method": false}, "notes_on_the_results": {"notes": ["A run for this analysis departs from the ground state's: a moment differs by 0.36 μB. So one of the two isn't converged, or they are in different states. For that reason its figures, which follow, don't count as the crystal's values.", "Bader charges, in e, as each element's mean: La +1.23, Zn −0.80 and Ge −1.27.", "Where an element's atoms differ, their charges by site are: La1 +1.14, La2 +1.09, La3 +1.46, Zn1 −0.83, Zn2 −1.01 and Zn3 −0.57.", "The atoms' regions have mean volumes, in Å³, of: La 27.2, Zn 24.8 and Ge 26.4.", "The remaining notes are on the crystal's structure and ground state.", "The magnetic order is undecided, since the lowest states are too close to rank with confidence."]}, "run_times": {"this_property": ["Our DFT code, r²SCAN single point with Bader charges (14 atoms, 256 k-points, spin-polarised): 25 min on 16 vCPUs (Intel Xeon)."]}}